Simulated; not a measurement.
{"formula": "Ba3MgTa2O9", "space_group": "P-3m1", "property": "the electronic and static permittivities, Born charges and optical vibrations at Γ", "method": {"name": "the dielectric response, starting from the crystal as relaxed in PBE+D3", "program": "our DFT code", "run_in": "PBE+D3", "as_run": ["Our DFT code calculated the response to a field and the vibrations at Γ by perturbation theory in PBE+D3, for the relaxed crystal."], "by_quantity": ["birefringence: PBE+D3, of the electrons alone, at long wavelengths; in size", "refractive index: PBE+D3, of the electrons alone, at long wavelengths"], "in_general": "Perturbation theory gives the electronic permittivity and, except in most magnets, the Born charges. Where it can't take the ground state's functional, another stands in. Harmonic vibrations give the ions' part. Against measurements, r²SCAN's electronic permittivity was typically 5% off (HSE06's 2%), at worst 31% high or 66% low, and the top frequency 3%. Across 120 crystals, r²SCAN's static permittivity was typically 4% off below 20, and 21% above. Our DFT code gives the electrons' response and force constants. A repeat uses VASP. Our own scripts take slopes where runs give only forces or Berry phases, impose symmetry and sum rules, find the modes, and apply Gonze and Lee's formulas."}, "notes": ["Our DFT code calculated the response to a field and the vibrations at Γ by perturbation theory in PBE+D3, for the relaxed crystal."], "values": {"electronic_permittivity": 4.58, "static_permittivity": 30.6, "refractive_index": 2.14, "birefringence": 0.026, "lowest_optical_vibration_at_Γ_in_cm⁻¹": 95, "highest_vibration_at_Γ_without_the_longitudinal_shift_in_cm⁻¹": 798, "highest_vibration_at_Γ_with_the_longitudinal_shift_in_cm⁻¹": 800}, "structure": {"cell": {"a": 5.782, "c": 7.106}, "sites": [["Ba", "1a", 0, 0, 0], ["Ba", "2d", "1/3", "2/3", 0.3363], ["Mg", "1b", 0, 0, 0.5], ["Ta", "2d", "1/3", "2/3", 0.8226], ["O", "3e", 0.5, 0, 0], ["O", "6i", 0.1712, 0.8288, 0.6745]], "relaxed_in": "PBE+D3", "starting_structure": "a measured one from the Crystallography Open Database"}, "notes_on_the_results": {"notes": ["Electronic permittivity ε∞, with the ions held: 4.62 in the plane of a and b and 4.51 along c, with a mean of 4.58. Well below the gap and above the vibrations, the mean gives a refractive index of 2.140, and the birefringence is 0.026, with the lower index for a field along c.", "Born charges in e, as means over directions: Ba1 +2.77 (principal values +2.16, +3.07 and +3.07), Ba2 +2.82, Mg +2.78, Ta +6.34, O1 −2.90 (principal values −4.99, −1.88 and −1.81), O2 −2.53 (principal values −3.55, −2.03 and −2.01).", "Static permittivity, with the ions free and the cell held: 33.2 in the plane of a and b and 25.2 along c, with a mean of 30.6. Of the 26.0 that the ions add to the mean, 11.8 comes from the vibration at 205 cm⁻¹ (kinetic energy 74% O and 25% Ta), 4.86 from that at 127 cm⁻¹ (62% Ba, 21% Ta and 16% O) and 3.59 from that at 262 cm⁻¹ (67% O and 22% Ta). The lowest vibration that adds 0.1 or more is at 95 cm⁻¹ (92% Ba), and adds 0.16. The polar vibrations' mean frequency, weighted by what each adds and taken over inverse squares, is 173 cm⁻¹.", "Optical vibrations at Γ, without the longitudinal shift, run from 95 to 798 cm⁻¹, and number 42. The lowest one's kinetic energy is 92% Ba, and the highest one's 99% O. With the field that a long polar wave brings, the highest frequency in any direction is 800 cm⁻¹."]}, "run_times": {"this_calculation": ["Our DFT code, PBE+D3 DFPT Γ-point phonons, permittivity and Born charges with their ground state (15 atoms, 4×4×4 k-mesh, 4×4×4 k-mesh for the field's response in a reduced basis): 1.9 min on 16 vCPUs (AMD EPYC)."]}}